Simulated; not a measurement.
{"formula": "TiAgIn2", "space_group": "P4/mmm", "property": "relaxed structure and formation energy", "method": {"name": "r²SCAN", "program": "dft", "known_error": "On alloys and other crystals with few anions or none in our tests, it missed measured formation enthalpies by 0.05 eV per atom and volumes by 1.5% on average. Its competing phases and elements may have used any of our builds. Put on one zero, their energies agreed within 0.13 meV per atom in nine of ten, but about one magnetic run in fifty ended in another state."}, "notes": ["A learned potential took the relaxation's first steps, and DFT finished it. No distortion of lower symmetry was looked for, except any that an order of spins or orbitals brings, so the crystal may be unstable against one.", "The hull is built from a list of measured and predicted phases of these elements, in the same method. Most of those were relaxed by a learned potential and then loosely by DFT, which in a few left the potential's cell as it was.", "In our tests the cohesive energies of 22 transition metals missed by 0.4 eV per atom on average, and a compound carries its elements' errors in proportion.", "The states at the Fermi level are averaged over about 0.1 eV.", "The formation energy is relative to ω-Ti (lower in r²SCAN than its usual form), fcc Ag and tetragonal In.", "Our list of phases has no other structure of this formula, so none was compared.", "r²SCAN can give a metal moments that are too large, or that the real one lacks, and can choose the wrong order."], "structure": {"cell": {"a": 4.385, "c": 4.048}, "sites": [["Ti", "1a", 0, 0, 0], ["Ag", "1c", 0.5, 0.5, 0], ["In", "2e", 0, 0.5, 0.5]], "relaxed_in": "r²SCAN", "before_relaxation": {"source": "a calculated one from the Alexandria database", "space_group": "P4/mmm", "cell": {"a": 4.378, "c": 4.111}, "sites": [["Ti", "1a", 0, 0, 0], ["Ag", "1c", 0.5, 0.5, 0], ["In", "2e", 0, 0.5, 0.5]]}}, "values": {"formation_energy_eV_per_atom": -0.158, "energy_above_hull_meV_per_atom": 33, "cohesive_energy_eV_per_atom": 3.25, "band_gap_eV": 0.0, "states_at_fermi_level_per_eV_per_atom": 0.33, "unenhanced_sommerfeld_coefficient_mJ_per_K2_per_mol_of_atoms": 0.78, "density_g_per_cm3": 8.22, "volume_Å3_per_atom": 19.46, "magnetic_order": "antiferromagnetic", "kind_of_order_is_decided_in_this_method": true, "net_moment_μB_per_formula_unit": 0.0, "dimensions_of_bonding": 3, "is_polar": false, "nearest_neighbours_Å": {"Ag–In": 2.98, "Ti–In": 2.98}, "neighbours": {"Ti": "8 In at 2.98 Å and 4 Ag at 3.10 Å [cuboctahedron]", "Ag": "8 In at 2.98 Å and 4 Ti at 3.10 Å [cuboctahedron]", "In": "4 Ti at 2.98 Å, 4 Ag at 2.98 Å and 4 In at 3.10 Å [cuboctahedron]"}, "lowest_mixture_of_other_formulas": [{"formula": "Ti2In5", "space_group": "P4/mbm", "share_of_atoms": 0.5, "formation_energy_eV_per_atom": -0.251, "structure_is_from": "the Materials Project"}, {"formula": "Ag7In", "space_group": "Fm-3m", "share_of_atoms": 0.286, "formation_energy_eV_per_atom": -0.032, "structure_is_from": "Alexandria"}, {"formula": "TiIn", "space_group": "P4/mmm", "share_of_atoms": 0.214, "formation_energy_eV_per_atom": -0.263, "structure_is_from": "the Materials Project"}], "energy_above_that_mixture_meV_per_atom": 33}, "run_times": {"relaxation_and_ground_state": ["The learned potential PET-MAD, first guess at the structure, which DFT may not use (4 atoms): 15 s on 4 vCPUs (AMD EPYC).", "r²SCAN single point, 11 runs: from 5 s (4 atoms, 384 k-points, light settings) to 23 s (8 atoms, 588 k-points, spin-polarised) on 4 vCPUs (AMD EPYC), summing to 1.9 min.", "r²SCAN relaxation, 4 runs (4 atoms, 490 k-points, spin-polarised): from 12 s to 16 s (both of those: 5 steps) on 4 vCPUs (AMD EPYC), summing to 54 s.", "r²SCAN relaxation, 5 runs (spin-polarised): from 14 s (8 atoms, 250 k-points, 5 steps) to 19 s (4 atoms, 2,662 k-points, 4 steps) on 16 vCPUs (AMD EPYC), summing to 83 s.", "r²SCAN single point with band energies (8 atoms, 588 k-points, bands at 153 k-points, spin-polarised): 12 s on 16 vCPUs (AMD EPYC).", "Together these used 38 vCPU-minutes."]}}